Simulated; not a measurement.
{"formula": "Bi2ScGaO6", "space_group": "P2_1/c", "property": "point defect", "of": {"defect": "O vacancy", "site": ["O", "4e", 0.1511, 0.1905, 0.4528]}, "method": {"name": "HSE06 supercell at one k-point, with the atoms held where r²SCAN left them after a search in PBEsol, and corrected for its size", "program": "VASP 6.6.1, with our DFT code for the band gap and the permittivities, and pydefect 0.10.1 for the correction", "known_error": "Seven anion vacancies' levels were 0.5 eV from measured ones on average."}, "notes": ["Only the nearest neighbours are listed, so longer bonds may be left out.", "In such a compound of Bi, HSE06's gap may be too wide as well as too narrow, and the levels' depths err with it.", "The remaining notes are on the crystal's structure and ground state.", "With spin–orbit coupling a gap in r²SCAN is usually too narrow, so it needn't be nearer the real one than the gap without."], "caution": "Some of these results are doubtful; see the notes after them.", "structure": {"cell": {"a": 5.471, "b": 5.72, "c": 9.592, "beta": 124.7}, "sites": [["Bi", "4e", 0.2405, 0.0448, 0.749], ["Sc", "2a", 0, 0, 0], ["Ga", "2d", 0.5, 0, 0.5], ["O", "4e", 0.1511, 0.1905, 0.4528], ["O", "4e", 0.2667, 0.7036, 0.4514], ["O", "4e", 0.3575, 0.0289, 0.2571]], "relaxed_in": "r²SCAN", "starting_structure": "a calculated one from the Alexandria database"}, "values": {"host_band_gap_eV": 3.93, "stable_charges": [2, -2], "further_charges_may_be_stable": true, "transition_levels": [{"charges": "+2/-2", "above_valence_band_eV": 2.61, "below_conduction_band_eV": 1.32}]}, "ground_state": {"method": "r²SCAN", "program": "our DFT code", "energy_above_hull_meV_per_atom": 57, "magnetic_order": "none"}, "notes_on_the_results": {"notes": ["Charges from +2 to −4 were calculated, in a supercell of 80 atoms whose images lie 10.9 Å apart. There, at one mean-value k-point, away from Γ, VASP relaxed 21 defect structures with PBEsol, and then, with r²SCAN, the best at each charge that the defect held. A relaxation stops, often at its first step in the second functional, once it is predicted to gain under 4 meV more in the first or 8 meV in the second, and that gain is counted. One that runs out of steps may have up to 50 meV left. The size correction (after Kumagai and Oba) uses a static permittivity of 63 to over 200 by axis. Of three sites it is on the one that is lowest at a charge of +2, by 0.14 and 0.26 eV in PBEsol. Its other charges were started only there, and on another site its levels may differ.", "VASP then ran HSE06 on seven of the defect's structures and on the perfect cell, with the atoms held. Those are the states that were stable in r²SCAN or might become so, and the hybrid hasn't tested any other charge. The valence-band top is the perfect cell's highest level, moved by r²SCAN's step from its k-point to the true top, and the gap of 3.9 eV is HSE06's by our DFT code. These values leave out spin–orbit coupling, which narrows the ground state's gap by 0.58 eV.", "The study in r²SCAN has these doubts. A charge more negative than −2 would be unusual for this defect, and isn't counted. Whether a charge more negative than −2 is stable isn't known, since that turns on an energy that this method can't give. The hybrid ran only on its structures, so a level beside a charge of −4 isn't settled here either.", "As the Fermi level rises through the gap, the defect's charge seems to go from +2 to −2, then −4. (+2/−2) lies 2.61 eV above the valence-band top and 1.32 eV below the conduction-band bottom. It takes more than one electron at once (negative U), and there the charge +1 lies 0.26 eV higher, 0 lies 0.25 eV higher and −1 lies 0.27 eV higher. (−2/−4) isn't settled, and came out 2.67 eV above the valence-band top and 1.25 eV below the conduction-band bottom. It takes more than one electron at once (negative U), and there the charge −3 lies 0.11 eV higher.", "Counting from the valence-band top, the study from r²SCAN's energies, in the same gap, has (+2/0) at 2.55 eV; (0/−2) at 2.64 eV; (−2/−4) at 2.69 eV. Not all of that study's levels are settled.", "At a charge of +2, its nearest Ga (at first 2.01 Å away) moves about 0.25 Å outwards, its nearest Sc (at first 2.11 Å away) moves about 0.15 Å outwards, and its nearest Bi (at first 2.33 Å away) moves about 0.2 Å outwards. At a charge of −2, its nearest Ga (at first 2.01 Å away) moves about 0.2 Å outwards, its nearest Sc (at first 2.11 Å away) moves about 0.2 Å outwards, and its nearest Bi (at first 2.33 Å away) moves about 0.8 Å inwards. At a charge of −4, one Bi atom nearby moves 1.1 Å towards the site, and then has 1 Ga at 2.68 Å, 7 O at 2.78 to 3.18 Å, 3 Sc at 2.98 to 3.60 Å and 2 Bi at 3.05 Å.", "At a charge of −4 the defect has more electrons than its kind usually holds. The extra electrons may be trapped on the host's atoms beside it, and no run shows whether they would be lower if trapped far away.", "The remaining notes are on the crystal's structure and ground state.", "Without spin–orbit coupling, a wide gap in r²SCAN of an oxide of Bi is typically within about 10% of the measured edge of absorption."]}, "run_times": {"this_property": ["Our DFT code, r²SCAN single point (20 atoms, 36 k-points): 10 s on 4 vCPUs (AMD EPYC).", "Our DFT code, HSE06 single point with band energies (20 atoms, 24 k-points, bands at 5 k-points): 1.9 min on 16 vCPUs (Intel Xeon).", "Our DFT code, r²SCAN single point with band energies (20 atoms, 72 k-points, bands at 4 k-points): 32 s on 4 vCPUs (Intel Xeon).", "Our DFT code, r²SCAN DFPT Γ-point phonons, permittivity and Born charges with their ground state (20 atoms, 36 k-points, further k-points of its own for the field's response): 80 s on 16 vCPUs (Intel Xeon).", "Our DFT code, r²SCAN DFPT Γ-point phonons with their ground state (20 atoms, 150 k-points): 2.3 min on 16 vCPUs (Intel Xeon).", "pydefect, finite-size charge corrections, 30 runs: 2 to 4 s each on 4 vCPUs, summing to 79 s.", "Its runs, timed or not, include those on the perfect crystal, and the semilocal search for the defect's structures."]}}